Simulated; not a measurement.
{"formula": "Ni2RhPt9", "space_group": "P4/mmm", "property": "plasma frequency and Fermi velocity", "method": {"name": "r²SCAN", "program": "The DFT code and BoltzTraP2 26.3.1", "known_error": "In our tests on 28 metals, its plasma frequencies missed the measured ones by 13% in the median and were mostly too high, most of all in the magnets Fe and FeSn, at 1.7 and 2.6 times the measured."}, "notes": ["BoltzTraP2 interpolated the bands from 13685 irreducible k-points. The sums over the Fermi surface are at 300 K, without spin–orbit coupling. The plasma frequency is Drude's, unscreened. All electrons are taken to have one mean free path λ, which isn't calculated. Correlations that make electrons heavier are left out.", "These are the figures of the magnetic order that is given, and can change much with that order.", "The remaining notes are on the crystal's structure and ground state.", "The magnetic orders were compared without spin–orbit coupling, which is strong on Rh, and can change which is lowest.", "r²SCAN can give a metal moments that are too large, or that the real one lacks, and can choose the wrong order."], "values": {"plasma_frequency_eV": 5.62, "rms_fermi_velocity_1e5_m_per_s": 3.83, "resistivity_times_mean_free_path_1e-16_ohm_m2": 6.78, "lowest_plasma_frequency_eV": 5.1, "highest_plasma_frequency_eV": 5.87, "resistivity_times_mean_free_path_along_best_axis_1e-16_ohm_m2": 6.33, "resistivity_times_mean_free_path_along_worst_axis_1e-16_ohm_m2": 7.92, "spin_polarisation_of_current_percent": -19}, "structure": {"cell": {"a": 3.874, "c": 11.618}, "sites": [["Ni", "2g", 0, 0, 0.335], ["Rh", "1a", 0, 0, 0], ["Pt", "1c", 0.5, 0.5, 0], ["Pt", "2e", 0, 0.5, 0.5], ["Pt", "2h", 0.5, 0.5, 0.3357], ["Pt", "4i", 0, 0.5, 0.1708]], "relaxed_in": "r²SCAN", "starting_structure": "a calculated one from the Alexandria database"}, "ground_state": {"method": "r²SCAN", "program": "dft", "energy_above_hull_meV_per_atom": 11, "magnetic_order": "ferromagnetic"}, "notes_on_the_results": {"notes": ["The plasma frequency is 5.87 eV in the ab plane and 5.10 along c, with a root mean square of 5.62.", "The resistivity times λ is 6.33 × 10⁻¹⁶ Ω m² in the ab plane and 7.92 along c, with a harmonic mean of 6.78.", "The mean plasma frequency is 3.59 eV for the majority spin and 4.33 eV for the minority spin, which add in squares. In these sums the two spins have 0.40 and 0.80 states per eV and atom, with root-mean-square velocities of 4.24 and 3.61 × 10⁵ m/s. With one relaxation time, the current's spin polarisation is 19%, in favour of the minority spin."]}, "run_times": {"this_property": ["r²SCAN single point with band energies, 72 runs (12 atoms, 648 k-points, spin-polarised): from 22 s (bands at 351 k-points) to 2.1 min (bands at 320 k-points) on 16 vCPUs, summing to 64 min.", "BoltzTraP2, band interpolation and Boltzmann transport, 5 runs (12 atoms, 30 bands): from 6 s (56 irreducible k-points) to 35 s (1,836 irreducible k-points) on 4 vCPUs (AMD EPYC), summing to 78 s.", "BoltzTraP2, band interpolation and Boltzmann transport, 2 runs (12 atoms, 30 bands): 2.4 min (5,100 irreducible k-points) and 19 min (13,685 irreducible k-points) on 32 vCPUs.", "Together these used 28 vCPU-hours."]}}